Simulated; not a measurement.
{"formula": "La3CuZn2", "space_group": "P4/mmm", "property": "electric field gradients and quadrupole couplings", "method": {"name": "r²SCAN", "program": "dft", "known_error": "In our tests on 74 crystals, 83 quadrupole couplings of various elements lay typically 10% from the measured ones, and within 25% four times in five, though small ones can be far off."}, "notes": ["The gradients are for atoms at rest. Vzz is the tensor's principal value of largest size. A coupling is the size of eQVzz/h, for the isotope's tabulated quadrupole moment Q (Stone, IAEA, INDC(NDS)-0833, 2021). A site's number counts its element's sites in the structure's order."], "caution": "Some of these results are doubtful; see the notes after them.", "structure": {"cell": {"a": 3.729, "c": 11.1}, "sites": [["La", "1a", 0, 0, 0], ["La", "2g", 0, 0, 0.3403], ["Cu", "1d", 0.5, 0.5, 0.5], ["Zn", "2h", 0.5, 0.5, 0.1675]], "relaxed_in": "r²SCAN", "starting_structure": "a calculated one from the Alexandria database"}, "values": {"sites": {"La1": {"Vzz_1e21_V_per_m2": 1.45, "asymmetry": 0.0, "isotope": "139La", "quadrupole_coupling_size_MHz": 7.21, "highest_NQR_line_MHz": 1.55}, "La2": {"Vzz_1e21_V_per_m2": 1.23, "asymmetry": 0.0, "isotope": "139La", "quadrupole_coupling_size_MHz": 6.11, "highest_NQR_line_MHz": 1.31}, "Cu": {"Vzz_1e21_V_per_m2": -0.47, "asymmetry": 0.0, "Vzz_axis": "along c", "isotope": "63Cu", "quadrupole_coupling_size_MHz": 2.53, "highest_NQR_line_MHz": 1.26}, "Zn": {"Vzz_1e21_V_per_m2": 0.33, "asymmetry": 0.0, "isotope": "67Zn", "quadrupole_coupling_size_MHz": 0.971, "highest_NQR_line_MHz": 0.291}}}, "ground_state": {"method": "r²SCAN", "program": "dft", "energy_above_hull_meV_per_atom": 21, "magnetic_order": "none"}, "notes_on_the_results": {"notes": ["At Cu, a coarser mesh of k-points changes the gradient by 6%.", "By Löwdin's projections, Cu's d orbitals hold 9.70 electrons, and dxy + dx²−y² − (dxz + dyz)/2 − dz² is −0.01, with z along the axis of Vzz. These counts move charge from anions to cations, so they compare only between sites with like neighbours, and to about 0.03 electron. A positive imbalance makes Vzz more positive, but uneven p orbitals, which aren't counted, often outweigh it.", "At La1, La2 and Zn, a coarser mesh of k-points may change the gradient by up to a quarter, or by 0.04 × 10²¹ V/m² where it is small."]}, "run_times": {"this_property": ["r²SCAN single point with electric field gradients (6 atoms, 2,420 k-points): 14 s on 16 vCPUs (AMD EPYC).", "r²SCAN single point with electric field gradients (6 atoms, 1,152 k-points): 18 s on 4 vCPUs (AMD EPYC).", "r²SCAN single point (6 atoms, 588 k-points): 22 s on 4 vCPUs (AMD EPYC).", "Together these used 6.4 vCPU-minutes."]}}